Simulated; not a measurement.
{"formula": "BaAgBSe3", "space_group": "C2/m", "property": "effective masses", "method": {"name": "r²SCAN+rVV10 without spin–orbit coupling or phonons, as the bare bands' conductivity masses, averaged over each edge's carriers at 300 K", "program": "The DFT code and BoltzTraP2 26.3.1", "known_error": "In our tests against HSE06 with spin–orbit coupling, r²SCAN's mean masses were 8% off for the electrons of 12 semiconductors and 13% off for the holes of nine, which were mostly too light."}, "notes": ["A carrier's mass is the harmonic mean over directions.", "The distance to the next band is the least at one k-point, among the states within 0.1 eV of the edge.", "Coordinates of k are in the reciprocal axes of the conventional cell.", "The remaining notes are on the crystal's structure and ground state.", "r²SCAN+rVV10 puts Cu's and Ag's filled d levels too high, so such a compound's gap is typically 0.6 to 1.1 eV too narrow, and can close."], "structure": {"cell": {"a": 11.781, "b": 6.911, "c": 8.331, "beta": 116.1}, "sites": [["Ag", "4g", 0, 0.2076, 0], ["Ba", "4i", 0.202, 0, 0.7254], ["B", "4i", 0.4607, 0, 0.2658], ["Se", "4i", 0.278, 0, 0.1627], ["Se", "8j", 0.0595, 0.2571, 0.3234]], "relaxed_in": "r²SCAN+rVV10", "starting_structure": "a calculated one from the Alexandria database"}, "values": {"electron_mass_mₑ": 0.54, "electron_masses_by_direction_mₑ": {"along b": 0.25, "at 12° from [10−1]": 0.82, "at 10° from [101]": 2.8}, "electron_density_of_states_mass_mₑ": 1.4, "effective_density_of_conduction_states_at_300_K_per_cm3": 4.3e+19, "conduction_bottom_at": "near k = (0.46, 0, −0.2)", "distance_to_the_next_conduction_band_eV": 0.7, "hole_mass_mₑ": 0.65, "hole_masses_by_direction_mₑ": {"along b": 0.3, "at 5° from [101]": 0.9, "at 17° from [10−1]": 4.7}, "hole_density_of_states_mass_mₑ": 1.4, "effective_density_of_valence_states_at_300_K_per_cm3": 3.9e+19, "valence_top_at": "zone-boundary point k = (1, 0, −0.5)", "distance_to_the_next_valence_band_eV": 0.05}, "ground_state": {"method": "r²SCAN+rVV10", "program": "dft", "energy_above_hull_meV_per_atom": 52, "magnetic_order": "none"}, "run_times": {"this_property": ["r²SCAN+rVV10 single point with band energies, 6 runs (12 atoms, 30 k-points): from 8 s (bands at 55 k-points) to 35 s (bands at 320 k-points) on 16 vCPUs (AMD EPYC), summing to 2.2 min.", "r²SCAN+rVV10 single point with band energies (12 atoms, 30 k-points, bands at 1 k-point): 10 s on 4 vCPUs (AMD EPYC).", "BoltzTraP2, band interpolation and Boltzmann transport (12 atoms, 4 bands, 663 irreducible k-points): 35 s on 4 vCPUs (AMD EPYC).", "Together these used 38 vCPU-minutes."]}}